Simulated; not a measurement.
{"material": "amorphous B₀.₇La₀.₃O₁.₅ on monolayer WSe₂", "family": "amorphous insulators on monolayer channels", "design": {"channel": "WSe2", "host": "B", "guest": "La", "share": 0.3, "nitrogen": 0}, "what": "one cell of amorphous B₀.₇La₀.₃O₁.₅", "formula": "La14B32O69", "method": "Quenched from the melt with the learned potential PET-MAD, which also gave the vibrations, and relaxed with its cell in r²SCAN (our DFT code). The gap with vibrations is from one snapshot, so its difference from the gap at rest is noisy. A gap is at Γ. It passes over one filled level for every 20 anions, and up to as many empty ones that are spread over fewer than ten atoms. The optical permittivity is from r²SCAN in VASP.", "check_against_measurements": {"summary": "This method failed its check, against 20 barriers for holes by photoemission on MoS₂ and WS₂ of one or more layers. A change of insulator was 1.31 eV off (root mean square), where 0.5 was allowed and predicting no change gives 1.28. The values were 1.0 eV off, and the worst, one each of TiO₂ and ZnO, 2.5 eV. Three changes of channel on silica were 0.95 eV off, against 0.57. Six conduction edges by internal photoemission were from 0.4 eV too low to 1.4 eV too high. These figures are from before hydrogen was tethered to the anions in the melt. The channel's gap, which the barrier for electrons subtracts, is unchecked, as are the density, the permittivity and the bonds.", "properties": {}}, "caveats": ["By our own rule, a cell is partly crystallised if its cations' strongest Bragg peak is over half a perfect crystal's. Glassy ones have 0.15 to 0.4 of it, and some lie between.", "The hybrid's gaps of these glasses can miss those of real films by about 2 eV either way. Silica's is 9.9 eV against a measured 8.9 (Afanas'ev and Stesmans, 2000)."], "quench_ps": 14.4, "partly_crystallised": false, "density_g_cm3": 3.615, "optical_permittivity_zz": 2.756, "gap_ev": {"r2scan": 4.545, "hse06": 6.06, "dielectric_dependent_pbe0": 7.904, "dielectric_dependent_pbe0_with_vibrations": 7.579}, "cations": {"B": {"anions_around": 3.0, "median_bond_angstrom": 1.38}, "La": {"anions_around": 7.786, "median_bond_angstrom": 2.523}}, "largest_force_left_ev_angstrom": 0.047, "structure_from_learned_potential": {"lattice_angstrom": [[11.74, 0.0, 0.0], [0.0, 11.74, 0.0], [0.0, 0.0, 11.74]], "sites_fractional": [["O", 0.5384, 0.1497, 0.8271], ["O", 0.9281, 0.5289, 0.9383], ["O", 0.0766, 0.2032, 0.0826], ["O", 0.1865, 0.694, 0.6024], ["B", 0.7626, 0.0542, 0.1441], ["B", 0.8418, 0.6716, 0.2363], ["B", 0.2983, 0.5274, 0.9471], ["B", 0.4734, 0.6175, 0.6708], ["O", 0.7165, 0.1252, 0.2336], ["La", 0.8793, 0.9253, 0.3354], ["O", 0.7555, 0.0245, 0.4903], ["B", 0.069, 0.415, 0.4791], ["La", 0.3587, 0.6641, 0.2876], ["O", 0.5556, 0.6694, 0.5899], ["B", 0.1811, 0.372, 0.6491], ["La", 0.662, 0.8802, 0.6011], ["B", 0.5419, 0.6255, 0.4821], ["O", 0.8764, 0.562, 0.2198], ["O", 0.916, 0.7582, 0.233], ["B", 0.3141, 0.0783, 0.9144], ["O", 0.6862, 0.8257, 0.8257], ["B", 0.8294, 0.3454, 0.1312], ["O", 0.9815, 0.3184, 0.4894], ["B", 0.448, 0.6451, 0.0279], ["O", 0.2253, 0.1346, 0.295], ["O", 0.1134, 0.1712, 0.4529], ["B", 0.6058, 0.1431, 0.217], ["La", 0.6318, 0.8043, 0.0586], ["O", 0.2963, 0.8419, 0.1836], ["O", 0.3423, 0.7029, 0.4757], ["O", 0.7589, 0.2302, 0.4817], ["O", 0.4124, 0.0088, 0.9053], ["O", 0.0161, 0.5088, 0.5406], ["B", 0.9214, 0.8073, 0.5688], ["O", 0.2245, 0.6132, 0.9764], ["O", 0.4549, 0.3391, 0.5529], ["O", 0.9148, 0.0984, 0.8827], ["O", 0.5514, 0.1275, 0.1108], ["O", 0.7368, 0.3626, 0.198], ["B", 0.8086, 0.1242, 0.4961], ["B", 0.5192, 0.0547, 0.8831], ["B", 0.7803, 0.5622, 0.5806], ["O", 0.6457, 0.386, 0.5008], ["La", 0.8431, 0.4224, 0.3593], ["O", 0.6112, 0.9844, 0.9216], ["O", 0.8139, 0.1093, 0.0554], ["O", 0.6049, 0.3548, 0.9046], ["O", 0.2765, 0.4278, 0.896], ["B", 0.0057, 0.2055, 0.4831], ["O", 0.927, 0.1213, 0.4981], ["B", 0.9021, 0.4169, 0.9317], ["B", 0.6779, 0.9408, 0.8297], ["La", 0.4464, 0.3337, 0.7861], ["O", 0.6775, 0.2687, 0.6665], ["O", 0.1671, 0.5912, 0.2489], ["O", 0.0763, 0.4029, 0.0708], ["O", 0.2192, 0.0148, 0.9404], ["O", 0.1755, 0.3808, 0.5312], ["B", 0.1282, 0.1088, 0.3509], ["B", 0.1191, 0.7087, 0.6973], ["O", 0.0999, 0.8263, 0.047], ["La", 0.6262, 0.4725, 0.0466], ["O", 0.5688, 0.6844, 0.3838], ["B", 0.9016, 0.0598, 0.9856], ["O", 0.6977, 0.6368, 0.9819], ["O", 0.3716, 0.6789, 0.6785], ["O", 0.9673, 0.9749, 0.04], ["O", 0.7243, 0.8113, 0.415], ["La", 0.1335, 0.2915, 0.8903], ["O", 0.7818, 0.5796, 0.474], ["O", 0.3145, 0.1916, 0.905], ["O", 0.3785, 0.0238, 0.1639], ["B", 0.4087, 0.0177, 0.5726], ["B", 0.3022, 0.6955, 0.5825], ["O", 0.849, 0.7886, 0.6466], ["O", 0.4945, 0.5215, 0.7214], ["B", 0.6902, 0.2905, 0.5582], ["O", 0.4998, 0.5177, 0.4651], ["O", 0.415, 0.5438, 0.9746], ["O", 0.4701, 0.9414, 0.6167], ["O", 0.3478, 0.0922, 0.5274], ["B", 0.5309, 0.4142, 0.5137], ["B", 0.4634, 0.0965, 0.184], ["La", 0.3136, 0.2687, 0.4283], ["B", 0.0487, 0.5284, 0.6494], ["B", 0.3951, 0.9012, 0.187], ["B", 0.9915, 0.8591, 0.0169], ["O", 0.243, 0.2944, 0.7011], ["O", 0.4996, 0.8633, 0.2073], ["O", 0.0803, 0.4403, 0.3596], ["La", 0.8315, 0.6757, 0.8357], ["B", 0.034, 0.3055, 0.1138], ["O", 0.7597, 0.9426, 0.1611], ["O", 0.7145, 0.0106, 0.7467], ["B", 0.6743, 0.7309, 0.3523], ["O", 0.9842, 0.8335, 0.4871], ["O", 0.5075, 0.1429, 0.2878], ["O", 0.1121, 0.4484, 0.7088], ["O", 0.8219, 0.3735, 0.0175], ["O", 0.7211, 0.6896, 0.2512], ["B", 0.1785, 0.493, 0.3111], ["La", 0.1603, 0.021, 0.1321], ["O", 0.1318, 0.788, 0.7761], ["O", 0.4972, 0.6303, 0.1327], ["O", 0.9301, 0.3405, 0.8528], ["La", 0.7421, 0.2114, 0.8437], ["O", 0.2849, 0.4505, 0.3285], ["O", 0.9306, 0.3108, 0.1817], ["La", 0.2635, 0.8124, 0.9137], ["La", 0.044, 0.6155, 0.0888], ["O", 0.9147, 0.7835, 0.9804], ["O", 0.7812, 0.5419, 0.6851], ["O", 0.0266, 0.6308, 0.7039], ["O", 0.4455, 0.7478, 0.9761], ["O", 0.0488, 0.0364, 0.3081]]}, "structure_after_r2scan": {"lattice_angstrom": [[11.358, -0.294, 0.331], [-0.294, 11.688, 0.112], [0.331, 0.112, 11.766]], "sites_fractional": [["O", 0.5272, 0.1517, 0.8517], ["O", 0.9253, 0.5409, 0.956], ["O", 0.0695, 0.2068, 0.0917], ["O", 0.1819, 0.6809, 0.5995], ["B", 0.7674, 0.0502, 0.1451], ["B", 0.8296, 0.6605, 0.2521], ["B", 0.2887, 0.5202, 0.9455], ["B", 0.4671, 0.6225, 0.6922], ["O", 0.7314, 0.1235, 0.2297], ["La", 0.8847, 0.9219, 0.3328], ["O", 0.7339, 0.0231, 0.4953], ["B", 0.0889, 0.3944, 0.4581], ["La", 0.3658, 0.7182, 0.2821], ["O", 0.5417, 0.6813, 0.6062], ["B", 0.1817, 0.3516, 0.6356], ["La", 0.6595, 0.874, 0.6173], ["B", 0.4983, 0.6452, 0.496], ["O", 0.8545, 0.5482, 0.2339], ["O", 0.9169, 0.7425, 0.2449], ["B", 0.2896, 0.0573, 0.8848], ["O", 0.6878, 0.8282, 0.8415], ["B", 0.8177, 0.339, 0.1493], ["O", 0.996, 0.2972, 0.4657], ["B", 0.4325, 0.6476, 0.037], ["O", 0.2507, 0.1333, 0.2724], ["O", 0.1255, 0.149, 0.4333], ["B", 0.6531, 0.2121, 0.208], ["La", 0.6428, 0.7991, 0.0615], ["O", 0.3027, 0.894, 0.1894], ["O", 0.3657, 0.6622, 0.4994], ["O", 0.766, 0.2295, 0.5039], ["O", 0.3934, 0.9929, 0.8871], ["O", 0.0231, 0.4844, 0.5175], ["B", 0.9364, 0.8256, 0.5734], ["O", 0.21, 0.6049, 0.9593], ["O", 0.4487, 0.3524, 0.5565], ["O", 0.9494, 0.1261, 0.8859], ["O", 0.6001, 0.1934, 0.0929], ["O", 0.7111, 0.327, 0.2178], ["B", 0.8002, 0.1189, 0.4911], ["B", 0.5042, 0.0471, 0.8915], ["B", 0.7697, 0.5756, 0.5941], ["O", 0.652, 0.3821, 0.5068], ["La", 0.8462, 0.4195, 0.3864], ["O", 0.5935, 0.979, 0.9332], ["O", 0.8116, 0.0974, 0.0399], ["O", 0.6009, 0.3654, 0.9038], ["O", 0.2748, 0.4202, 0.8926], ["B", 0.0142, 0.1847, 0.4539], ["O", 0.9201, 0.1065, 0.4581], ["B", 0.8901, 0.4301, 0.9496], ["B", 0.6718, 0.9426, 0.8427], ["La", 0.4436, 0.3288, 0.7805], ["O", 0.6528, 0.2667, 0.6794], ["O", 0.2029, 0.5896, 0.2387], ["O", 0.0665, 0.4071, 0.0711], ["O", 0.1919, 0.9865, 0.8874], ["O", 0.1912, 0.3631, 0.5174], ["B", 0.1498, 0.0945, 0.3287], ["B", 0.0955, 0.6832, 0.689], ["O", 0.099, 0.8226, 0.0432], ["La", 0.6005, 0.4668, 0.0545], ["O", 0.5437, 0.7193, 0.3994], ["B", 0.9176, 0.0678, 0.9804], ["O", 0.6919, 0.6279, 0.9881], ["O", 0.3536, 0.6749, 0.7034], ["O", 0.9809, 0.9818, 0.0314], ["O", 0.7323, 0.8012, 0.4344], ["La", 0.1108, 0.286, 0.8835], ["O", 0.7996, 0.5811, 0.4889], ["O", 0.2859, 0.1684, 0.9117], ["O", 0.4313, 0.0563, 0.1354], ["B", 0.414, 0.0116, 0.5684], ["B", 0.3007, 0.675, 0.6001], ["O", 0.8602, 0.8057, 0.655], ["O", 0.4858, 0.5273, 0.7432], ["B", 0.6825, 0.2867, 0.5721], ["O", 0.528, 0.5312, 0.4709], ["O", 0.3988, 0.5407, 0.9957], ["O", 0.4566, 0.9323, 0.6246], ["O", 0.3721, 0.0888, 0.511], ["B", 0.5368, 0.4259, 0.5179], ["B", 0.509, 0.142, 0.1619], ["La", 0.345, 0.2644, 0.402], ["B", 0.0405, 0.5006, 0.6288], ["B", 0.415, 0.9416, 0.1804], ["B", 0.9905, 0.8624, 0.0192], ["O", 0.2366, 0.2798, 0.6988], ["O", 0.5057, 0.8791, 0.208], ["O", 0.1095, 0.4275, 0.3414], ["La", 0.8432, 0.6816, 0.8404], ["B", 0.0269, 0.308, 0.1213], ["O", 0.7687, 0.9379, 0.1682], ["O", 0.712, 0.0166, 0.7598], ["B", 0.6644, 0.7355, 0.3699], ["O", 0.0025, 0.85, 0.4874], ["O", 0.5304, 0.1904, 0.268], ["O", 0.101, 0.4237, 0.6901], ["O", 0.8086, 0.3814, 0.0426], ["O", 0.7082, 0.6857, 0.2705], ["B", 0.2148, 0.4847, 0.2926], ["La", 0.1814, 0.0375, 0.1008], ["O", 0.0896, 0.7569, 0.7719], ["O", 0.4879, 0.6412, 0.139], ["O", 0.9075, 0.3585, 0.8643], ["La", 0.7295, 0.2166, 0.8644], ["O", 0.3192, 0.4378, 0.3036], ["O", 0.9187, 0.309, 0.1964], ["La", 0.2564, 0.7969, 0.8818], ["La", 0.0449, 0.6144, 0.1035], ["O", 0.8985, 0.7934, 0.9935], ["O", 0.7463, 0.5672, 0.6988], ["O", 0.0048, 0.5974, 0.683], ["O", 0.4266, 0.7487, 0.9832], ["O", 0.0715, 0.019, 0.284]]}, "run_times": ["r²SCAN and HSE06 on the channel in our DFT code, 2 runs (3 to 12 atoms): 24 to 45 s each on 16 vCPUs (AMD EPYC, Intel Xeon).", "melt, quench and vibrations of the glass with PET-MAD, 6 runs (115 atoms): 2,564 to 2,788 s each on 4 vCPUs (AMD EPYC).", "r²SCAN relaxation of the glass in our DFT code, 6 runs (115 atoms): 233 to 749 s each on 16 vCPUs (AMD EPYC).", "levels of the glass in our DFT code, once with HSE06 and twice with dielectric-dependent PBE0, 6 runs (115 atoms): 263 to 948 s each on 16 vCPUs (AMD EPYC, Intel Xeon).", "melt and quench of the film with PET-MAD, 16 runs (147 atoms): 2,411 to 3,089 s each on 4 vCPUs (AMD EPYC).", "relaxation of the sheet on the film with PET-MAD and D3, 16 runs (183 atoms): 415 to 739 s each on 4 vCPUs (AMD EPYC).", "r²SCAN+rVV10 relaxation of the stack in our DFT code, 16 runs (183 atoms): 76 to 324 s each on 16 vCPUs (AMD EPYC, Intel Xeon)."]}